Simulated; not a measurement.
{"material": "amorphous Ta₇₀Zr₃₀ oxide", "nominal_atomic_percent": {"O": 70.15, "Ta": 20.9, "Zr": 8.96}, "how_its_cells_were_made": "The learned potential PET-MAD-S 1.6 cooled 6 melts of about 100 atoms (starting temperature 4100 to 4500 K) at 91 to 99 K/ps, with its pressure corrected to DFT's, to 45% of their starting temperature, and then to 300 K in a few ps. VASP, in r²SCAN+rVV10 without spin, then relaxed each glass's atoms and volume at 0 K. Springs kept the hot anions from pairing. So fast a quench leaves more disorder than a real glass has, and the composition may really crystallise or unmix.", "cells": 6, "density": {"method": "The volume that VASP's r²SCAN+rVV10 gave after the learned potential's quench.", "known_error": "It was 4% from the measured density (root mean square) in 45 oxide glasses and dense films.", "g_per_cm3": 7.12}, "thermal_conductivity": {"method": "Calculated by the harmonic theory of Allen and Feldman, in r²SCAN+rVV10 without spin, by our plane-wave PAW DFT code. That relaxed each cell's atoms again at its volume, to 0.003 eV/Å, and found its force constants by perturbation theory, at 500 eV and Γ. They were interpolated to 4×4×4 wavevectors, with the long-ranged forces of the Born charges. A mode's diffusivity sums its couplings to the others by the heat flux, and we gave that sum's delta function a Gaussian's standard deviation of 1 to 1.2 meV, which is four spacings of the lower half of the modes. The modes have Bose–Einstein statistics, and the structure is frozen at every temperature. Anharmonicity, the long free paths of sound waves, any electrons' heat and a film's interfaces are left out.", "known_error": "It usually reads low, and it failed its check on films. For about 55 bulk oxide glasses at room temperature, it gave a median 0.8 of the measured value, and 0.65 to 1.1 for eight in ten. About a quarter of those were measured as diffusivities, which we multiplied by our own heat capacities. For 19 oxide and nitride films the median was 0.8 too, but that range was 0.5 to 1.6, and it predicted the changes between one laboratory's films no better than assuming none. In–Zn and In–Ga–Zn oxides read 0.45 to 0.75, and no oxide of Hf or Zr could be checked. Other temperatures are nearly unchecked, and the cold values can be much lower still, as Si₃N₄'s was at 100 K.", "numerical_tests": "In tests on three to fourteen oxide cells each, other k-points, a higher cutoff or HSE06 moved the value at 300 K by under 2%. Twice the atoms moved Al₂O₃'s by 2%, and SiO₂'s by −1 ± 8%. VASP's force constants, with our own sum, agreed within 3% in two cells.", "at_300_k_w_per_m_k": 0.755, "its_standard_error_over_the_cells": 0.009, "by_cell_at_300_k_w_per_m_k": {"1": 0.765, "2": 0.751, "3": 0.774, "4": 0.776, "5": 0.751, "6": 0.713}, "thermal_diffusivity_at_300_k_mm2_per_s": 0.328, "by_temperature_w_per_m_k": {"100 K": 0.382, "150 K": 0.523, "200 K": 0.625, "250 K": 0.7, "300 K": 0.755, "400 K": 0.827, "500 K": 0.868, "600 K": 0.894}}, "minimum_thermal_conductivity": {"method": "Cahill and Pohl's formula, for comparison, with the speeds of sound from Voigt's averages of VASP's r²SCAN+rVV10 elastic constants. For those a learned potential proposed how the ions follow a strain.", "known_error": "For about 75 oxides and nitrides, the value at 300 K was a median 1.0 times the measured one, and 0.7 to 1.6 for eight in ten. Such cells' Young's moduli average about a fifth under the measured ones, so the speeds are probably a tenth low.", "longitudinal_and_transverse_speeds_km_per_s": [4.41, 2.43], "at_300_k_w_per_m_k": 0.84, "at_high_temperature_w_per_m_k": 0.92}, "thermodynamics": {"method": "Our harmonic sums over the same r²SCAN+rVV10 modes of our DFT code, at constant volume.", "known_error": "They weren't checked against measurements. They leave out anharmonicity, expansion, the glass transition and the configurational entropy.", "heat_capacity_j_per_g_k": {"100 K": 0.137, "150 K": 0.204, "200 K": 0.256, "250 K": 0.295, "300 K": 0.324, "400 K": 0.362, "500 K": 0.385, "600 K": 0.399}, "vibrational_entropy_at_300_k_j_per_k_and_mole_of_atoms": 19.9, "zero_point_energy_mev_per_atom": 70.9}, "vibrations": {"method": "Our sums over the same harmonic r²SCAN+rVV10 modes and Allen–Feldman diffusivities of our DFT code, with the cells pooled. A participation ratio is 1 where all atoms share a mode's energy equally.", "known_error": "They weren't checked against measurements. In four cells of various glasses, VASP's wavenumbers agreed within about 5 cm⁻¹ (root mean square). So small a cell describes the lowest band poorly, and overstates a localised mode's participation ratio.", "columns": ["per cent of the modes", "their mean diffusivity in mm²/s", "per cent of the conductivity at 300 K", "their mean participation ratio at Γ", "per cent of the infrared intensity at Γ, by the Born charges of every cell"], "by_wavenumber_per_cm": {"0 to 100": [9.9, 0.536, 21.6, 0.25, 0.7], "100 to 200": [17.6, 0.364, 25.3, 0.34, 4.5], "200 to 300": [17.1, 0.299, 18.7, 0.39, 14.0], "300 to 400": [13.8, 0.28, 12.7, 0.36, 18.4], "400 to 500": [12.8, 0.248, 9.1, 0.3, 15.4], "500 to 600": [8.6, 0.227, 4.7, 0.22, 16.0], "600 to 700": [8.5, 0.25, 4.1, 0.22, 17.4], "700 to 800": [4.1, 0.258, 1.7, 0.21, 8.1], "800 to 900": [4.3, 0.338, 1.8, 0.22, 3.4], "900 to 1000": [3.0, 0.16, 0.5, 0.12, 1.9], "1000 to 1100": [0.2, 0.037, 0.0, 0.05, 0.1]}}, "dielectric_response": {"method": "Perturbation theory in r²SCAN+rVV10 by our DFT code, on a shifted 2×2×2 mesh, with the ions' part from the harmonic modes at Γ. One soft mode can dominate that part in a cell, so these are medians over every cell.", "known_error": "These weren't themselves checked against measurements. In 356 oxide cells both constants were a median 2% above those of a method in VASP, whose static constant erred by about 25% against measured oxides. That one was 1.6 to 1.8 times too high for five of nine films with much La or Zr, and only 0.4 to 0.6 of the four highest measured constants, those of Nb₂O₅, SrTa₂O₆, LaLuO₃ and a bismuth borate.", "electronic_dielectric_constant": 4.48, "static_dielectric_constant": 21.2, "mean_born_charges_e": {"O": -2.53, "Ta": 6.2, "Zr": 5.36}}, "run_times": ["r²SCAN+rVV10 relaxation, perturbation theory with a field and Allen–Feldman sums in our DFT code, 6 runs (97 to 104 atoms): 513 to 638 s each on 16 vCPUs (AMD EPYC)."]}